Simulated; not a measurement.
{"formula": "Ba2TeSe5", "space_group": "Cm", "property": "Raman spectrum", "method": {"name": "harmonic modes at Γ, from force constants by displacements in r²SCAN+rVV10, and Born charges and Raman tensors by perturbation theory in r²SCAN, with Placzek's formula for a powder's areas at 532 nm and 300 K, off resonance", "program": "The DFT code, with our own scripts for the modes, their symmetries and their areas", "known_error": "In our tests on 40 insulators, half of 110 measured Raman lines were met within 1.4%, and nine in ten within 7%."}, "notes": ["Strongest means of largest area. Widths aren't calculated, and a narrow line may stand taller.", "Only a few kinds of bond are examined in naming a mode's motion, so it may also stretch others.", "Polar modes are given at their transverse frequencies, with only the Raman area that is scattered within about 15 cm⁻¹ of those. Their longitudinal and oblique waves scatter at other frequencies, and are left out of the lines, the total and the shares.", "Stability away from Γ wasn't calculated.", "The values leave out spin–orbit coupling.", "The remaining notes are on the crystal's structure and ground state.", "Without spin–orbit coupling, a narrow gap in r²SCAN+rVV10 of a compound of Sb, Te, Hg or Tl can be too wide as well as too narrow."], "caution": "Some of these results are doubtful; see the notes after them.", "values": {"lines_allowed_by_symmetry": 21, "strongest_line_cm-1": null, "strongest_line_percent_of_area": null, "strongest_line_efficiency_1e-9_per_cm_per_sr": null, "total_efficiency_1e-9_per_cm_per_sr": null, "lines": [{"frequency_cm-1": 37, "symmetry": "A″", "area_percent_of_strongest": null, "kinetic_energy_and_motion": "Ba 74%, Se 26%"}, {"frequency_cm-1": 41, "symmetry": "A′", "area_percent_of_strongest": null, "kinetic_energy_and_motion": "Ba 69%, Se 29%"}, {"frequency_cm-1": 59, "symmetry": "A″", "area_percent_of_strongest": null, "kinetic_energy_and_motion": "Ba 47%, Se 33%, Te 20%"}, {"frequency_cm-1": 63, "symmetry": "A′", "area_percent_of_strongest": null, "kinetic_energy_and_motion": "Ba 53%, Se 25%, Te 22%"}, {"frequency_cm-1": 67, "symmetry": "A′", "area_percent_of_strongest": null, "kinetic_energy_and_motion": "Te 50%, Se 45%"}, {"frequency_cm-1": 75, "symmetry": "A″", "area_percent_of_strongest": null, "kinetic_energy_and_motion": "Se 90%"}, {"frequency_cm-1": 78, "symmetry": "A′", "area_percent_of_strongest": null, "kinetic_energy_and_motion": "Ba 52%, Se 38%"}, {"frequency_cm-1": 84, "symmetry": "A′", "area_percent_of_strongest": null, "kinetic_energy_and_motion": "Ba 82%, Se 17%"}, {"frequency_cm-1": 85, "symmetry": "A″", "area_percent_of_strongest": null, "kinetic_energy_and_motion": "Se 90%"}, {"frequency_cm-1": 89, "symmetry": "A′", "area_percent_of_strongest": null, "kinetic_energy_and_motion": "Se 61%, Ba 23%, Te 16%"}, {"frequency_cm-1": 93, "symmetry": "A″", "area_percent_of_strongest": null, "kinetic_energy_and_motion": "Se 83%"}, {"frequency_cm-1": 103, "symmetry": "A″", "area_percent_of_strongest": null, "kinetic_energy_and_motion": "Se 78%, Ba 21%"}, {"frequency_cm-1": 107, "symmetry": "A′", "area_percent_of_strongest": null, "kinetic_energy_and_motion": "Se 80%"}, {"frequency_cm-1": 124, "symmetry": "A″", "area_percent_of_strongest": null, "kinetic_energy_and_motion": "Se 90%"}, {"frequency_cm-1": 124, "symmetry": "A′", "area_percent_of_strongest": null, "kinetic_energy_and_motion": "Se 84%"}, {"frequency_cm-1": 134, "symmetry": "A′", "area_percent_of_strongest": null, "kinetic_energy_and_motion": "Se 69%, Te 25%"}, {"frequency_cm-1": 139, "symmetry": "A′", "area_percent_of_strongest": null, "kinetic_energy_and_motion": "Se 84%, Ba 16%"}, {"frequency_cm-1": 188, "symmetry": "A″", "area_percent_of_strongest": null, "kinetic_energy_and_motion": "Se 77%, Te 23%; stretches Te–Se"}, {"frequency_cm-1": 198, "symmetry": "A′", "area_percent_of_strongest": null, "kinetic_energy_and_motion": "Se 77%, Te 23%; stretches Te–Se"}, {"frequency_cm-1": 215, "symmetry": "A″", "area_percent_of_strongest": null, "kinetic_energy_and_motion": "Se 84%, Te 16%; stretches Se–Se"}, {"frequency_cm-1": 225, "symmetry": "A′", "area_percent_of_strongest": null, "kinetic_energy_and_motion": "Se 92%; stretches Se–Se"}], "optical_modes_by_where_symmetry_allows_them": {"Raman and infrared": "12A′ + 9A″"}, "mean_electronic_permittivity": 12.96}, "structure": {"cell": {"a": 11.495, "b": 7.514, "c": 7.654, "beta": 131.79}, "sites": [["Ba", "2a", 0, 0, 0], ["Ba", "2a", 0.5001, 0, 0.4848], ["Te", "2a", 0.1786, 0, 0.7179], ["Se", "2a", 0.6748, 0, 0.2388], ["Se", "4b", 0.2477, 0.257, 0.9993], ["Se", "4b", 0.2557, 0.2514, 0.5007]], "relaxed_in": "r²SCAN+rVV10", "starting_structure": "a calculated one from the Alexandria database"}, "ground_state": {"method": "r²SCAN+rVV10", "program": "dft", "energy_above_hull_meV_per_atom": 30, "magnetic_order": "none"}, "notes_on_the_results": {"notes": ["In r²SCAN+rVV10 the least direct gap is only 0.69 eV, under our limit of 0.7 eV, below which a response of third order depends strongly on the gap, and may not be converged. So the lines' areas are unsettled, and nothing that rests on them counts as a value.", "Its lines under 50 cm⁻¹ aren't counted among the strongest, in the shares or in the efficiencies. They lie close to the laser's own line, and their areas go nearly as the inverse square of an unsure frequency. As calculated, and in percent of the strongest line above 50 cm⁻¹, those areas are 2 at 37 and under 1 at 41 cm⁻¹.", "By the unsettled areas, the line of largest area above 50 cm⁻¹, at 188 cm⁻¹ and of symmetry A″, has an efficiency of 901344 × 10⁻⁹ per cm and steradian, and 36% of the area of all the transverse lines above 50 cm⁻¹. Together, they have 2481521 × 10⁻⁹ per cm and steradian.", "The line at 198 cm⁻¹ is 77% as strong as the strongest, so the calculation's error could make them change places.", "In the vibration at 188 cm⁻¹, with the largest move of an atom taken as 0.1 Å, the first-order changes of length include −0.12 to +0.12 Å for Se–Se (2.43 Å long), −0.16 to +0.16 Å for Te–Se (2.59 to 3.01 Å long, and changing most at 2.59) and −0.08 to +0.08 Å for Ba–Se (3.40 to 4.07 Å long, and changing most at 4.07).", "For the three strongest lines above 50 cm⁻¹ by the unsettled areas, the sites with at least 15% of the kinetic energy are: Se2 (45%), Te (23%), Se1 (16%) and Se3 (15%) in the A″ line at 188 cm⁻¹; Se2 (54%) and Te (23%) in the A′ line at 198 cm⁻¹; Te (50%) and Se1 (41%) in the A′ line at 67 cm⁻¹. An element's sites are numbered in the structure's order.", "With a least direct gap of only 0.69 eV in r²SCAN+rVV10, the Raman strengths are rough, and in our test a gap of 1.2 eV gave ZnO the wrong strongest line. They grow fast as a gap narrows, so any error in the gap shows in them, and a laser of 2.33 eV that is near the real gap, or above it, gives other strengths, by resonance."]}, "run_times": {"this_property": ["r²SCAN+rVV10 finite-difference Γ-point phonons with their ground state (8 atoms, 180 k-points): 3.5 min on 16 vCPUs (AMD EPYC).", "r²SCAN DFPT permittivity and Born charges with their ground state (8 atoms, 180 k-points, 441-point k-mesh for the density and further k-points of its own for the field's response): 3.3 min on 16 vCPUs (AMD EPYC).", "r²SCAN DFPT Raman tensors and χ⁽²⁾ with their ground state (8 atoms, 48 k-points, 392-point k-mesh for the density and further k-points of its own for the field's response): 61 min on 16 vCPUs (Intel Xeon).", "Together these used 18 vCPU-hours."]}}